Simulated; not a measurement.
{"film": "amorphous Ga–Zn oxide (Ga:Zn = 1:1)", "defect": "an oxygen vacancy", "method": "Plane-wave PAW DFT in VASP 6.6.1, with the potentials In_d, Ga_d_GW, Zn, O and H, at 450 eV, in a periodic amorphous cell of about 72 metal atoms, made self-consistent at the one k-point (¼, ¼, ¼). Each run begins with a rough one in PBEsol, which in a charged cell gives a BRMIX warning, as it starts from neutral atoms. Every run is a single point at a structure that r²SCAN relaxed in our DFT code, in a cell that a learned potential had quenched. A defect's structure is a minimum from a search about one site. It needn't be the lowest there, nor its charge the stable one. The cell has one defect for about 100 O, and a uniform background cancels any charge. Its O are matched to the perfect film's by the least movement, which also names any vacant site, and a distance from the defect is from the nearest of that site and its H. r²SCAN and LAK are meta-GGAs, and HSE06 is a screened hybrid. A hyperfine coupling, as ESR or ENDOR sees it, is between the cell's one unpaired electron and a nucleus, with the atoms at rest, scalar relativity and no spin–orbit coupling. It has an isotropic (Fermi contact) part and a dipolar one, and its principal values include both. The core's polarisation is included for O, and left out for the metals. The nuclear g-factors are 5.586 for ¹H, −0.758 for ¹⁷O, 1.231 for ¹¹⁵In, 1.344 for ⁶⁹Ga and 0.350 for ⁶⁷Zn, from PySCF's table. An atom's spin is that within its own sphere, so the atoms' spins add up to less than one, and H's small sphere holds only about 37% of a neutral H atom's. The spread is the share of the atoms over which the spin lies, by the participation ratio of their spins' sizes. The pattern's standard deviation is that in field of all the ESR lines together, resolved splittings included, from the couplings of all the cell's In, Ga and H, taken as those isotopes, over all directions, at a g of 2 and in a much greater field. It isn't one line's width, and where one nucleus gives most of it, ESR may see separate lines. In, Ga and Zn count as bonded to O within 2.65, 2.35 and 2.5 Å, and to H within 2.45, 2.2 and 2.25, and H to O within 1.3.", "film's_making": "The film is modelled by 8 cubic, periodic and stoichiometric cells of 162 atoms, with no surface and no hydrogen of their own. A learned potential cooled each from a melt, at 10 K/ps from 1,900 to 700 K, at no pressure. r²SCAN relaxed the cells to zero pressure, though a cube keeps a shear stress of about 1 GPa, and aged them: it put a vacancy (neutral, and +2) or a proton at each O, or a hydride beside each metal atom, relaxed, undid that and relaxed again, and kept any form that was over 0.04 eV lower with no O–O or metal–metal bond. A wider search can still find lower ones. A sputtered or ALD film isn't made so, and its structure may differ.", "known_errors": "Such a form is almost never the stable one, and many sites have none. Of about 2,100, 99% lay over the mean of the two neighbouring charges in HSE06, and a neutral H atom by 1.7 to 3.2 eV. In eight small radicals in r²SCAN, each element's largest principal values were on average within 3% of those of PySCF with all electrons. In another, whose spin lies in a p orbital of O, r²SCAN's isotropic part there was 50% too large, and HSE06's 4%. At a Zn with spin in its d shell, the core's term that is left out can exceed the isotropic coupling. In six defects' cells in r²SCAN, four k-points moved the largest isotropic coupling by at most 3%, though in three the gap closed, so a larger cell, which wasn't tried, might not hold the electron so. LAK's and HSE06's values are at r²SCAN's structure, and would differ at their own. No second code has repeated a film.", "lab_check": "Against the largest principal values at ten nuclei, of interstitial Zn in ZnSe, H in CaF₂, muonium in MgO and the radicals ZnH, GaO and InO, HSE06's median miss was 5%, with eight within 30%, which passes our bars of 15% and three quarters. r²SCAN's was 5%, and LAK's 6%. But the only Ga and In among them, in GaO and InO, were 46 and 68% too small in HSE06, 30 and 44% in r²SCAN, and 10 and 12% in LAK. We found no measured coupling of a vacancy, or in a film.", "series": "Hyperfine couplings: oxygen vacancies in amorphous Ga–Zn oxide (Ga:Zn = 1:1)", "cell": {"name": "cell 3, site 89", "atoms_with_no_defect": "Ga36 Zn36 O90", "side_Å": 12.71, "film's_density_g/cm³": 5.17}, "charge": "+1", "metals_about_the_vacant_site_in_the_perfect_film": "GaZn3", "atoms_within_4_Å_of_the_defect_or_described_below,_by_their_numbers_in_this_cell,_xyz_in_Å": "the vacant site: 0.00 0.00 0.00; Ga 14: -0.96 -1.14 1.06; Zn 58: -0.60 1.97 0.44; Zn 36: 0.19 -0.49 -2.62; O 108: -2.16 1.64 -0.53; O 120: 1.75 0.80 2.05; Ga 16: -2.62 -0.02 -1.05; O 145: -1.59 -1.21 -2.06; O 147: 1.30 -1.93 -1.78; O 95: -1.17 1.61 2.23; O 119: 0.93 2.82 -0.31; O 154: -2.81 -1.03 0.58; O 107: -0.63 -2.94 0.49; O 141: -0.54 -0.95 2.86; Zn 60: 2.43 1.84 0.46; Ga 1: 0.27 0.76 3.08; Ga 21: 1.13 -3.00 -0.27; O 73: -0.32 1.25 -2.99; Zn 45: 2.76 -0.83 1.54; O 153: 3.30 0.19 -0.07; O 83: 2.06 -2.55 1.21; Zn 42: 3.19 -1.02 -1.50; Zn 65: 0.42 2.93 -2.29; Ga 0: -4.14 -2.19 1.16; Ga 29: -1.41 -4.12 1.70; Zn 62: -0.55 -2.29 4.29", "electrons": "one more than O²⁻, OH⁻, H⁻ and H₂ need", "spin's_spread": {"r²SCAN": 0.029, "LAK": 0.029, "HSE06": 0.025}, "atom_with_the_most_spin_in_its_sphere": {"r²SCAN": "Ga 14", "LAK": "Ga 14", "HSE06": "Ga 14"}, "nuclei,_which_are_any_H_and_the_atoms_with_the_most_spin_or_contact_density": [{"nucleus": "⁶⁹Ga of atom 14", "neighbours": "O at 1.85, 1.91 and 1.92 Å; nearest metal Ga at 2.91 Å", "from_the_defect_Å": 1.83, "in_the_perfect_film": "O at 1.80, 1.83, 1.90 and 1.91 Å; nearest metal Ga at 2.95 Å", "moved_from_there_Å": 0.11, "spin_in_s,_p_and_d": {"r²SCAN": "0.149 0.125 0.005", "LAK": "0.153 0.124 0.004", "HSE06": "0.154 0.127 0.008"}, "isotropic_coupling_MHz": {"r²SCAN": 2921, "LAK": 3037, "HSE06": 2975}, "principal_values_MHz": {"r²SCAN": [2841, 2844, 3078], "LAK": [2953, 2955, 3203], "HSE06": [2893, 2895, 3137]}}, {"nucleus": "¹⁷O of atom 141", "neighbours_(and_how_many_O_each_metal_has)": "Ga at 1.85 Å (3 O), Ga at 1.90 Å (4 O), Zn at 1.96 Å (4 O)", "from_the_defect_Å": 3.06, "in_the_perfect_film": "Ga at 1.80 Å (4 O), Zn at 1.90 Å (4 O), Ga at 1.95 Å (5 O)", "moved_from_there_Å": 0.2, "spin_in_s,_p_and_d": {"r²SCAN": "0.005 0.057 0.000", "LAK": "0.005 0.059 0.000", "HSE06": "0.005 0.056 0.000"}, "isotropic_coupling_MHz": {"r²SCAN": -44.4, "LAK": -46.2, "HSE06": -44.8}, "principal_values_MHz": {"r²SCAN": [-32.3, -32.8, -68.0], "LAK": [-34.6, -34.9, -69.1], "HSE06": [-32.7, -33.4, -68.2]}}, {"nucleus": "¹⁷O of atom 154", "neighbours_(and_how_many_O_each_metal_has)": "Ga at 1.86 Å (4 O), Ga at 1.91 Å (3 O), Ga at 1.92 Å (4 O)", "from_the_defect_Å": 3.04, "in_the_perfect_film": "Ga at 1.86 Å (4 O), Ga at 1.90 Å (4 O), Ga at 1.90 Å (4 O)", "moved_from_there_Å": 0.02, "spin_in_s,_p_and_d": {"r²SCAN": "0.007 0.038 0.000", "LAK": "0.007 0.040 0.000", "HSE06": "0.008 0.037 0.000"}, "isotropic_coupling_MHz": {"r²SCAN": -68.9, "LAK": -68.6, "HSE06": -70.9}, "principal_values_MHz": {"r²SCAN": [-60.8, -61.1, -84.7], "LAK": [-60.9, -61.0, -84.0], "HSE06": [-62.7, -63.1, -86.9]}}, {"nucleus": "⁶⁷Zn of atom 58", "neighbours": "O at 1.87, 1.90 and 1.91 Å; nearest metal Ga at 3.03 Å", "from_the_defect_Å": 2.11, "in_the_perfect_film": "O at 1.88, 1.93, 1.99 and 2.07 Å; nearest metal Zn at 2.63 Å", "moved_from_there_Å": 0.23, "spin_in_s,_p_and_d": {"r²SCAN": "0.000 0.006 0.010", "LAK": "-0.002 0.005 0.011", "HSE06": "0.001 0.007 0.008"}, "isotropic_coupling_MHz": {"r²SCAN": -1.8, "LAK": -6.8, "HSE06": 1.1}, "principal_values_MHz": {"r²SCAN": [3.1, -3.7, -4.9], "LAK": [-1.4, -8.8, -10.1], "HSE06": [-0.9, -1.8, 5.9]}}, {"nucleus": "⁶⁹Ga of atom 0", "neighbours": "O at 1.84, 1.85, 1.86 and 1.89 Å; nearest metal Zn at 3.18 Å", "from_the_defect_Å": 4.83, "in_the_perfect_film": "O at 1.84, 1.85, 1.86 and 1.89 Å; nearest metal Zn at 3.22 Å", "moved_from_there_Å": 0.03, "spin_in_s,_p_and_d": {"r²SCAN": "0.005 0.005 0.001", "LAK": "0.004 0.005 0.001", "HSE06": "0.004 0.005 0.001"}, "isotropic_coupling_MHz": {"r²SCAN": 89.5, "LAK": 80.7, "HSE06": 81.2}, "principal_values_MHz": {"r²SCAN": [85.5, 86.0, 96.9], "LAK": [76.6, 77.1, 88.4], "HSE06": [77.2, 77.7, 88.7]}}, {"nucleus": "⁶⁷Zn of atom 62", "neighbours": "O at 1.95, 1.96, 1.97 and 2.08 Å; nearest metal Ga at 3.09 Å", "from_the_defect_Å": 4.89, "in_the_perfect_film": "O at 1.90, 1.90, 2.09 and 2.16 Å; nearest metal Zn at 3.08 Å", "moved_from_there_Å": 0.09, "spin_in_s,_p_and_d": {"r²SCAN": "0.003 0.002 0.003", "LAK": "0.003 0.002 0.003", "HSE06": "0.003 0.002 0.002"}, "isotropic_coupling_MHz": {"r²SCAN": 11.9, "LAK": 10.8, "HSE06": 11.0}, "principal_values_MHz": {"r²SCAN": [11.0, 11.2, 13.5], "LAK": [9.9, 10.0, 12.4], "HSE06": [10.2, 10.4, 12.4]}}, {"nucleus": "⁶⁹Ga of atom 29", "neighbours": "O at 1.81, 1.86, 1.87 and 1.91 Å; nearest metal Ga at 3.05 Å", "from_the_defect_Å": 4.68, "in_the_perfect_film": "O at 1.81, 1.87, 1.87 and 1.92 Å; nearest metal Ga at 3.04 Å", "moved_from_there_Å": 0.09, "spin_in_s,_p_and_d": {"r²SCAN": "0.003 0.003 0.001", "LAK": "0.002 0.003 0.001", "HSE06": "0.002 0.003 0.001"}, "isotropic_coupling_MHz": {"r²SCAN": 51.8, "LAK": 45.6, "HSE06": 45.6}, "principal_values_MHz": {"r²SCAN": [49.3, 50.0, 56.1], "LAK": [43.0, 43.6, 50.3], "HSE06": [43.2, 43.8, 49.8]}}], "ESR_pattern's_standard_deviation_mT": {"whole": {"r²SCAN": 116.8, "LAK": 121.5, "HSE06": 119.0}, "without_the_nucleus_that_adds_most": {"r²SCAN": 4.5, "LAK": 4.2, "HSE06": 4.1}}, "run_times": ["r²SCAN single point with spin, and hyperfine couplings, in VASP (161 atoms): 1,827 s on 16 vCPUs (Intel Xeon).", "LAK single point with spin, and hyperfine couplings, in VASP (161 atoms): 1,792 s on 16 vCPUs (AMD EPYC).", "HSE06 single point with spin, and hyperfine couplings, in VASP (161 atoms): 3,969 s on 32 vCPUs (AMD EPYC)."]}